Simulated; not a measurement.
{"material": "Fm-3m ZrO₂(111), distorted by relaxation, on Fm-3m Pt(111), which rearranged", "what": "A dielectric film's permittivity, and the inverse capacitance of its ideal interface, calculated in r²SCAN+rVV10", "check_against_measurements": "The interface capacitance from this method failed its check against measurements, so it is only an ideal, abrupt interface's and shouldn't be taken for a real device's. On six measured capacitors it did worse than guessing, being about 60 m²/F too low for two of amorphous Al₂O₃, for which sapphire stood in, and from 7 too low to 9 too high for the others. The permittivities were far better than guessing, but also missed the bars that were set beforehand: the static one through a few crystals with soft modes, and the electronic one narrowly.", "cell": {"method": "Both lattices are from r²SCAN+rVV10 in VASP, and the electrode is strained to fit the film. This is the pair's smallest fit, whose faces needn't be those that would grow. The learned potential PET-MAD, with D3's dispersion, relaxed 32 placings and chose the endings and how the two lie. r²SCAN+rVV10 in our DFT code then relaxed the stack to 0.01 eV/Å, within any symmetry that it nearly had, and with the electrode's last 3 Å held where that potential left it. The DFT runs have no spin. It wasn't searched for unstable modes, and nothing tests whether the two would react.", "film": {"bulk_lattice_lengths_A": [5.081, 5.081, 5.081], "atoms": 96, "thickness_between_outer_atoms_A": 22.6, "plane_at_the_interface_before_relaxing": "4 O"}, "electrode": {"bulk_lattice_lengths_A": [3.935, 3.935, 3.935], "atoms": 35, "thickness_between_outer_atoms_A": 9.5, "plane_at_the_interface_before_relaxing": "7 Pt", "strain_in_the_plane": "−2.4% and −2.4%"}, "shortest_distance_across": "2.11 Å, from the electrode's Pt to the film's O"}, "warnings": ["Some of these results are doubtful; see the notes after them."], "definitions": "The permittivity is along the film's normal. For a film of thickness t, 1/C per area is t/(ε ε₀) plus this one interface's inverse capacitance, and a capacitor's other interface adds its own. t counts from where the film would begin if all its atoms had the density of its middle, and each Å by which that plane is moved into the film adds 11.29/ε m²/F. A negative value only means that the film acts thinner than t. The added oxide thickness is the same quantity in Å of SiO₂. The electrode's imperfect screening is included. A small part of that, the Fermi level's rise within its bands, was worked out from its levels outside the program. Here t counts from 1.45 Å above the electrode's highest atom. Our DFT code's own output counts t from the input's dielectric_boundary, midway between the two sides, and lacks that small part, so it prints another value.", "with_relaxed_ions": {"method": "r²SCAN+rVV10, on 4×4 k-points with 0.15 eV of Gaussian smearing. A charged sheet over the film draws in 3×10¹² electrons per cm², and the values come from a straight line through the potential's change in the film. The ions relax in its field, at 0 K, with the film free along its normal and in shear but clamped in its plane. Constant forces cancel those that the first relaxation left.", "program": "Our DFT code (PAW, 500 eV)", "known_error": "The permittivity was a median of 4% from measurements at room temperature, on 39 crystals, but four of the five measured above 30 came out 18 to 110% too high. The inverse capacitance failed its check, and in trials on about 40 stacks a thicker film, a tighter relaxation or an electrode's finer k-mesh moved it by up to 0.8 m²/F, but for one that then fell into another structure.", "warnings": ["Some of these results are doubtful; see the notes after them."], "errors_from_the_lines_bend_and_any_leak_alone": {"permittivity": 1.0, "inverse_capacitance_m2_per_F": 0.08}, "static_permittivity": 44.8, "inverse_interface_capacitance_m2_per_F": 0.8, "added_oxide_thickness_A": 0.3, "notes_on_the_results": {"warnings": ["The gate stack's results may be inaccurate because the permittivity varies by 2.6% near the middle of the film. Use a thicker film of one material.", "So high a permittivity rests on a soft mode, and is very sensitive to the lattice and the temperature."]}}, "with_frozen_ions": {"method": "r²SCAN+rVV10, on 4×4 k-points with 0.15 eV of Gaussian smearing. A charged sheet over the film draws in 3×10¹² electrons per cm², and the values come from a straight line through the potential's change in the film. The ions are frozen.", "program": "Our DFT code (PAW, 500 eV)", "known_error": "The permittivity was 5% too high on average, against 36 measured crystals. This inverse capacitance wasn't compared with measurements. A k-mesh twice as fine moved it by up to 0.3 m²/F on ten electrodes. VASP repeated it within 0.5 on five of the six stacks that had a value in both codes.", "errors_from_the_lines_bend_and_any_leak_alone": {"permittivity": 0.0004, "inverse_capacitance_m2_per_F": 0.002}, "electronic_permittivity": 5.11, "inverse_interface_capacitance_m2_per_F": 0.1, "added_oxide_thickness_A": 0.0}, "bulk_crystal": {"method": "The dielectric response of the film's bulk crystal in r²SCAN+rVV10, along the film's normal, at 0 K and in a fixed cell", "program": "our DFT code", "known_error": "Against measurements, the electronic value was 5% too high on average (41 crystals). The static one was a median of 5% off (43), but up to 60% too high where a mode is soft, and over three times too high in rutile.", "pressure_at_this_lattice_GPa": -0.4, "static_permittivity": 37.8, "electronic_permittivity": 5.33}, "structure": {"about": "As relaxed above. The first 96 atoms are the film's.", "cell_in_the_plane_A": [[7.185, 0.0], [-3.593, 6.223]], "symbols": "O Zr O O Zr O O Zr O O Zr O O Zr O O Zr O O Zr O O Zr O O Zr O O Zr O O Zr O O Zr O O Zr O O Zr O O Zr O O Zr O O Zr O O Zr O O Zr O O Zr O O Zr O O Zr O O Zr O O Zr O O Zr O O Zr O O Zr O O Zr O O Zr O O Zr O O Zr O O Zr O Pt Pt Pt Pt Pt Pt Pt Pt Pt Pt Pt Pt Pt Pt Pt Pt Pt Pt Pt Pt Pt Pt Pt Pt Pt Pt Pt Pt Pt Pt Pt Pt Pt Pt Pt", "positions_A": "1.01 1.15 40.20; -0.58 2.12 39.35; -4.07 6.19 38.44; -0.74 2.21 37.26; 3.02 6.28 36.38; 1.08 1.18 35.77; -0.36 -0.06 34.01; 1.28 1.07 33.39; -0.68 2.19 32.79; 1.15 1.13 31.31; -0.46 2.07 30.40; -0.26 -0.12 29.52; -0.58 2.13 28.32; -0.37 -0.06 27.45; 1.26 1.07 26.85; -0.15 -0.17 25.04; 1.47 0.95 24.41; -0.49 2.09 23.79; 1.37 1.00 22.36; -0.29 1.96 21.41; -0.02 -0.15 20.56; -0.50 2.04 19.25; -0.21 -0.13 18.53; 1.54 0.91 18.14; -0.51 4.17 40.00; -2.39 5.32 39.27; -2.57 3.31 38.66; -2.22 5.17 37.02; 4.83 3.18 36.39; -0.41 4.10 35.50; 4.69 3.24 34.29; -0.51 4.17 33.42; -2.13 5.10 32.51; -0.29 4.04 31.02; -2.24 5.17 30.44; 4.78 3.19 29.82; -2.02 5.03 28.03; -2.19 3.06 27.41; -0.18 3.99 26.54; -2.30 3.12 25.35; -0.31 4.05 24.46; -1.94 4.96 23.55; -0.07 3.98 22.06; -2.03 5.04 21.47; 5.04 3.04 21.10; -1.85 4.77 19.10; -1.99 2.97 18.14; 0.13 4.01 17.57; 4.88 1.06 40.00; 3.00 2.21 39.27; -0.77 6.42 38.66; 3.17 2.06 37.02; -0.56 6.29 36.39; 4.98 0.99 35.50; 2.89 0.13 34.29; 4.88 1.06 33.42; 3.26 1.99 32.51; 5.10 0.93 31.02; 3.15 2.05 30.44; 2.98 0.08 29.81; 3.38 1.93 28.03; 3.20 -0.04 27.40; 5.20 0.86 26.54; 3.08 0.02 25.32; 5.09 0.94 24.46; 3.48 1.90 23.55; 5.27 0.77 22.07; 3.36 1.95 21.48; 3.15 0.00 20.71; 3.65 1.98 19.09; -0.22 6.08 18.55; 5.17 0.57 17.58; 2.81 4.26 40.20; 1.22 5.23 39.35; 1.32 3.08 38.44; 1.05 5.32 37.26; 1.23 3.17 36.38; 2.87 4.30 35.77; 1.44 3.05 34.01; 3.07 4.18 33.39; 1.12 5.31 32.80; 2.95 4.25 31.31; 1.34 5.18 30.40; 1.54 2.98 29.52; 1.22 5.24 28.32; 1.43 3.05 27.45; 3.04 4.19 26.80; 1.63 2.91 25.04; 3.27 4.06 24.43; 1.34 5.17 23.89; 3.14 4.14 22.32; 1.54 5.06 21.47; 1.66 2.78 20.57; 1.49 5.08 19.43; 1.65 2.96 18.53; 3.22 4.17 17.70; 2.06 1.34 6.00; -1.01 1.93 8.37; 0.11 1.15 10.69; 1.15 0.28 13.04; 0.13 1.17 15.45; 6.68 0.45 6.00; 3.61 1.05 8.37; 4.73 0.25 10.77; 2.19 5.60 13.16; 4.76 0.32 15.52; -2.04 4.89 6.00; 2.07 5.49 8.37; 3.16 4.72 10.72; 4.21 3.83 13.07; 3.18 4.68 15.52; 0.52 5.78 6.00; 1.04 0.16 8.37; -1.43 5.58 10.71; -0.41 4.71 13.10; -1.45 5.62 15.48; 2.58 4.01 6.00; -0.50 4.60 8.37; 0.62 3.80 10.75; 1.63 2.95 13.14; 0.59 3.83 15.52; 4.63 2.23 6.00; 1.55 2.82 8.37; 2.67 2.04 10.75; 3.72 1.14 13.12; 2.66 2.03 15.49; 0.01 3.12 6.00; 4.12 3.71 8.37; 5.22 2.93 10.72; -0.92 2.04 13.05; 5.24 2.95 15.48"}, "notes_on_the_results": {"warnings": ["In the film's middle, bonds have changed by 0.12 Å rms and the spacing by +1.8%. So it is no longer quite the named crystal.", "The electrode's bonds have changed by 0.17 Å rms since it was joined, so it may no longer have the named structure."]}, "run_times": ["structure search with the learned potential PET-MAD and D3 (131 atoms): 237 s on 16 vCPUs (AMD EPYC).", "r²SCAN+rVV10 relaxation of the stack in our DFT code (131 atoms): 2,227 s on 16 vCPUs (AMD EPYC).", "r²SCAN+rVV10 gating of the stack with frozen ions in our DFT code (131 atoms): 887 s on 16 vCPUs (AMD EPYC).", "r²SCAN+rVV10 gating of the stack with relaxed ions in our DFT code (131 atoms): 4,123 s on 32 vCPUs (AMD EPYC).", "r²SCAN+rVV10 dielectric response of the bulk crystal in our DFT code (3 atoms): 14 s on 16 vCPUs (AMD EPYC)."]}